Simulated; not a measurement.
{"title": "Diffusion of Si through Rh, by vacancies", "series": ["Guests in Rh, on the host's site", "Si in elemental metals, on the host's site"], "method": "Plane-wave PAW DFT in our DFT code, in a neutral periodic cell of the ideal crystal, of fixed size, at 0 K, with no zero-point energy or spin–orbit coupling. The learned potential PET-OMat-S 1.0 proposed starting structures, and gives none of the values. r²SCAN relaxed them with quicker settings: a 2×2×2 k-mesh, a smearing of 0.2 eV, coarser grids, larger cores for a host's late metals, and plane waves that fade out around 390 eV. r²SCAN's energies are single points at those structures, on a 6×6×6 mesh (interpolated from a coarser one) with that cutoff at 450 eV and a search for lower electronic and magnetic states, and are extrapolated from a smearing of 0.1 eV to none. PBEsol, RPBE and optB86b-vdW gave single points on the coarse mesh, with spin only where r²SCAN has moments and with those structures stretched to each one's own lattice, and take r²SCAN's correction for the mesh.", "search": "The potential found 3 forms and tried 17 paths between them. r²SCAN then made 4 relaxations, screened the saddles that could matter by single points, and made 2 climbing-image elastic bands, from bent starts. No saddle's vibrations were calculated. The search allows one vacancy, within 4.9 Å of the guest, and at most one host atom on a wrong site, so it leaves out clusters of vacancies. This is diffusion through the perfect lattice, while in a real film grain boundaries are often much faster.", "definitions": "The migration barrier is the highest saddle of the lowest path found on which the guest can travel without end, over the defect's lowest form. The pair has to travel as a whole, so the vacancy must also get round the guest, or leave it and come back. A binding energy is positive where the two attract. The activation energies are the highest saddle over the lone guest on its site, with and without the cost of making the vacancy, and hold at low temperature while few guests are paired. But where a vacancy costs less than the binding energy, most guests on these sites are paired in equilibrium, so the one with equilibrium vacancies counts from the pair, and equals the migration barrier. Clusters aren't allowed for. A guest that prefers another sort of site has to pay that difference too. A removed host atom joins the host. A relaxation volume is by how much the defect would swell a free crystal, and directions are on the conventional cell's three axes.", "known_errors": "Against measurements, the main method's activation energies were 7% off on average (0.23 eV, and at worst 32% too low, for Pt in Pt) for self-diffusion in 9 metals, and 6% off on average (0.22 eV, and at worst 17% too high, for Al in Zr) for 14 solutes in Ni, W, Ti and Zr. Differences between guests in one host were off by 0.28 eV, which is 74% of their mean size, and 10 of the 11 over 0.3 eV had the right sign. That misses our mark for the differences. The barrier wasn't checked apart from the other terms. In tests, a final mesh 1.6 times as dense moved 9 barriers by 0.01 eV on average (0.4% of their size, and 0.03 eV at most), and 21 vacancies' formation energies by 0.03 eV on average (1.4% of their size, and 0.13 eV at most). Cells of twice the size moved 14 barriers by 0.09 eV on average (3.0% of their size, and 0.39 eV at most), and 12 vacancies' formation energies by 0.07 eV on average (2.3% of their size, and 0.29 eV at most). VASP in our DFT code's place moved 7 barriers by 0.01 eV on average (0.3% of their size, and 0.02 eV at most), and 4 vacancies' formation energies by 0.01 eV on average (0.3% of their size, and 0.02 eV at most). The search can miss a lower path or form. Of 53 routes that a test searched again, twice as hard and with other potentials, 4 ended with a saddle or a resting form over 0.1 eV lower, and 2 with one that much higher, by up to 23% of the barrier. Binding energies are less sure in proportion. The denser mesh moved 7 of them by 0.03 eV on average (9% of their size, and 0.06 eV at most), and the larger cells moved 10 by 0.04 eV (10%, and 0.14 eV at most).", "host": {"name": "Rh", "structure": "face-centred cubic", "space_group": "Fm-3m (225)", "r²SCAN lattice constants, Å": [3.801, 3.801, 3.801], "r²SCAN bulk modulus, GPa": 280, "supercell": "108 sites, at least 11.4 Å from their images"}, "values": {"migration barrier, eV": {"r²SCAN": 1.15, "PBEsol": 1.37, "RPBE": 1.04, "optB86b-vdW": 1.21}, "vacancy's formation energy, eV": {"r²SCAN": 1.84, "PBEsol": 2.17, "RPBE": 1.76, "optB86b-vdW": 2.04}, "activation energy with equilibrium vacancies, eV": {"r²SCAN": 2.88, "PBEsol": 3.35, "RPBE": 2.63, "optB86b-vdW": 3.08}, "binding energy of the lowest pair, eV": {"r²SCAN": 0.11, "PBEsol": 0.19, "RPBE": 0.16, "optB86b-vdW": 0.18}, "activation energy at a fixed concentration of vacancies, eV": {"r²SCAN": 1.04, "PBEsol": 1.18, "RPBE": 0.88, "optB86b-vdW": 1.03}, "r²SCAN binding energy of a pair 4.66 Å apart, partly with the quicker settings, eV": -0.01, "the path's highest hop that moves the guest": {"in which": "the guest moves 2.61 Å", "its top over the lowest pair, eV": {"r²SCAN": 0.42, "PBEsol": 0.5, "RPBE": 0.39, "optB86b-vdW": 0.4}}, "directions": "That barrier is for travel in all three dimensions.", "agreement": "r²SCAN, PBEsol, RPBE and optB86b-vdW put the migration barrier from 1.04 to 1.37 eV, a spread of 29% of r²SCAN's value."}, "rates": {"about": "Each is log₁₀ of a rate in s⁻¹, as ν exp(−E/kT) with that functional's energy. ν is 2.8 THz, the frequency in a sine-shaped well of the limiting hop's r²SCAN height, length and mass. That leaves out the entropy and the number of equivalent hops, which can add two or more decades, and an error of 0.1 eV is 0.75 decades at 400 °C.", "one pair's passages over the highest saddle": {"100 °C": {"r²SCAN": -3.1, "PBEsol": -6.1, "RPBE": -1.5, "optB86b-vdW": -3.9}, "400 °C": {"r²SCAN": 3.8, "PBEsol": 2.2, "RPBE": 4.7, "optB86b-vdW": 3.4}, "800 °C": {"r²SCAN": 7.1, "PBEsol": 6.0, "RPBE": 7.6, "optB86b-vdW": 6.7}}, "one guest atom's, with equilibrium vacancies": {"100 °C": {"r²SCAN": -26.4, "PBEsol": -32.8, "RPBE": -23.1, "optB86b-vdW": -29.1}, "400 °C": {"r²SCAN": -9.1, "PBEsol": -12.6, "RPBE": -7.3, "optB86b-vdW": -10.6}, "800 °C": {"r²SCAN": -1.1, "PBEsol": -3.3, "RPBE": 0.1, "optB86b-vdW": -2.0}}}, "the lowest form, in r²SCAN": {"form": "The guest is on a site of Rh, 0.04 Å from its centre. Empty site: Rh (2.6 Å from the guest).", "guest's nearest atoms' distances, Å": {"Rh": [2.6, 2.6, 2.61, 2.61, 2.66, 2.66, 2.68, 2.68, 2.68, 2.68, 2.69]}, "guest's Bader charge, e": 0.63, "guest's Bader volume, Å³": 11.8, "guest's moment, μB": 0.0, "relaxation volume, Å³": -6.6, "atoms around the guest (x y z from it, Å)": "Rh -1.84 -0.01 1.84; Rh -0.01 -1.84 -1.84; Rh -0.01 -1.85 1.84; Rh -1.85 0.00 -1.84; Rh 1.90 -1.86 0.00; Rh -1.86 1.90 0.00; Rh 1.91 0.03 1.88; Rh 0.03 1.91 1.88; Rh 0.03 1.91 -1.88; Rh 1.91 0.03 -1.88; Rh 1.90 1.90 0.00"}, "the highest saddle, in r²SCAN": {"on a hop in which": "an atom of Rh moves 2.56 Å", "that atom's nearest atoms' distances, Å": {"Si": [2.28], "Rh": [2.44, 2.5, 2.71, 2.71, 2.72]}, "guest's nearest atoms' distances, Å": {"Rh": [2.28, 2.42, 2.42, 2.53, 2.56, 2.56, 2.63, 2.63, 2.85, 2.85, 2.93]}, "guest's Bader charge, e": 1.02, "guest's Bader volume, Å³": 9.4, "guest's moment, μB": 0.0, "relaxation volume, Å³": -3.9, "atoms around the guest (x y z from it, Å)": "Rh -1.95 -0.84 -0.84; Rh 1.60 -0.11 1.81; Rh 1.60 1.81 -0.11; Rh -0.32 1.78 1.78; Rh 1.58 -2.01 -0.11; Rh 1.58 -0.11 -2.01; Rh -0.38 -1.98 1.70; Rh -0.38 1.70 -1.98; Rh -2.24 -0.12 1.76; Rh -2.24 1.76 -0.12; Rh -0.23 -2.07 -2.07; Rh 3.49 -0.11 -0.11"}, "path": {"about": "Energies here are r²SCAN's with the quicker settings, over form A, which is the lowest with the final ones. These hops can be repeated without end, and each round advances the guest by 1.34 Å along [1 0 1] on average.", "forms": {"A": {"energy, eV": 0.0, "form": "The guest is on a site of Rh, 0.04 Å from its centre. Empty site: Rh (2.6 Å from the guest)."}}, "hops": [{"from": "A", "to": "A", "in which": "an atom of Rh moves 2.56 Å", "top, eV": 1.09}, {"from": "A", "to": "A", "in which": "the guest moves 2.61 Å", "top, eV": 0.46}]}, "run_times": ["r²SCAN relaxation of the perfect supercell, in our DFT code (108 atoms): 53 s on 16 vCPUs (AMD EPYC).", "r²SCAN single points at the full cutoff, on the fine mesh with a search for lower electronic states, and on the coarse mesh, in our DFT code, 6 runs (107 to 108 atoms): 690 to 1,557 s each on 16 vCPUs (AMD EPYC, Intel Xeon).", "single points in PBEsol, RPBE, optB86b-vdW, in our DFT code, 4 runs (107 to 108 atoms): 174 to 840 s each on 8 vCPUs (AMD EPYC, Intel Xeon).", "relaxations of a reference crystal or molecule in each functional, in our DFT code, 4 runs (1 to 8 atoms): 6 to 13 s each on 8 vCPUs (AMD EPYC).", "a search for forms and paths with the learned potential PET-OMat-S 1.0, which only proposes structures (107 atoms): 114 s on 8 vCPUs (Intel Xeon).", "a stretch of the search for the lowest path, which is many r²SCAN relaxations and elastic bands, in our DFT code (107 atoms): 697 s on 16 vCPUs (AMD EPYC).", "a search for single sites' forms with the learned potential PET-OMat-S 1.0, which only proposes structures, 2 runs (107 to 108 atoms): 37 to 76 s each on 4 vCPUs (Intel Xeon).", "r²SCAN relaxations of one site, in our DFT code, 2 runs (107 to 108 atoms): 56 to 80 s each on 8 vCPUs (AMD EPYC)."]}